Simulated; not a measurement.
{"formula": "NpCu2Ge2", "space_group": "I4/mmm", "property": "plasma frequency and Fermi velocity", "method": {"name": "r²SCAN", "program": "The DFT code and BoltzTraP2 26.3.1", "known_error": "In our tests on 28 metals, its plasma frequencies missed the measured ones by 13% in the median and were mostly too high, most of all in the magnets Fe and FeSn, at 1.7 and 2.6 times the measured."}, "notes": ["BoltzTraP2 interpolated the bands from 349 irreducible k-points. The sums over the Fermi surface are at 300 K, without spin–orbit coupling, averaged over magnetic domains. The plasma frequency is Drude's, unscreened. All electrons are taken to have one mean free path λ, which isn't calculated. Correlations that make electrons heavier are left out.", "In reality an actinide's 5f bands are much changed by spin–orbit coupling and by correlation, which are left out, so these figures are only a rough guide wherever those bands reach the Fermi level.", "These are the figures of the magnetic order that is given, and can change much with that order.", "The remaining notes are on the crystal's structure and ground state.", "A partly filled 5f shell has several states in r²SCAN, and a calculation can end in one that is up to 0.1 eV per atom above the lowest, with another gap and another ranking of the magnetic orders. In our tests, r²SCAN's volumes for metals with moments on uranium, plutonium or americium ran from 6% too small to 15% too large.", "The ground state's moments on neptunium are the spins alone, without the orbital moments that spin–orbit coupling brings. The real moments on neptunium, and their order, may be quite different, and in many such metals they vanish.", "DFT can miss strong correlation in the 5f bands of neptunium, so the real states at the Fermi level may be quite different.", "r²SCAN can give a metal moments that are too large, or that the real one lacks, and can choose the wrong order."], "caution": "The crystal's structure or ground state is in some doubt; see the notes after the results.", "structure": {"cell": {"a": 4.09, "c": 10.265}, "sites": [["Np", "2a", 0, 0, 0], ["Cu", "4d", 0, 0.5, 0.25], ["Ge", "4e", 0, 0, 0.3784]], "relaxed_in": "r²SCAN", "starting_structure": "a calculated one from the Materials Project"}, "values": {"plasma_frequency_eV": 3.78, "rms_fermi_velocity_1e5_m_per_s": 6.0, "resistivity_times_mean_free_path_1e-16_ohm_m2": 21.5, "lowest_plasma_frequency_eV": 3.45, "highest_plasma_frequency_eV": 3.93, "resistivity_times_mean_free_path_along_best_axis_1e-16_ohm_m2": 20.9, "resistivity_times_mean_free_path_along_worst_axis_1e-16_ohm_m2": 23.0}, "ground_state": {"method": "r²SCAN", "program": "dft", "energy_above_hull_meV_per_atom": 0, "magnetic_order": "antiferromagnetic"}, "notes_on_the_results": {"notes": ["The plasma frequency is 3.93 eV in the ab plane and 3.45 along c, with a root mean square of 3.78. On their own k-mesh, these sums have 0.26 states per eV and atom at the Fermi level.", "The resistivity times λ is 20.9 × 10⁻¹⁶ Ω m² in the ab plane and 23.0 along c, with a harmonic mean of 21.5.", "The remaining notes are on the crystal's structure and ground state.", "In its magnetic order, a distortion shifts atoms by up to 0.02 Å, which is averaged out in the structure that is given."]}, "run_times": {"this_property": ["r²SCAN single point with band energies, 3 runs (10 atoms, 525 k-points, spin-polarised): from 84 s (bands at 134 k-points) to 2.0 min (bands at 320 k-points) on 16 vCPUs (AMD EPYC), summing to 5.2 min.", "BoltzTraP2, band interpolation and Boltzmann transport, 2 runs (10 atoms, 12 bands): 11 s (134 irreducible k-points) and 12 s (349 irreducible k-points) on 4 vCPUs (AMD EPYC).", "Together these used 84 vCPU-minutes."]}}